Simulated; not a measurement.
{"formula": "Ta7Cr", "space_group": "R-3m", "property": "altermagnetism and spin splitting", "method": {"name": "r²SCAN", "program": "dft", "known_error": "Its classing of a given order agreed with a second analysis for all 137 antiferromagnets in our tests, so it is as sure as the calculated order and structure."}, "notes": ["The values leave out spin–orbit coupling.", "The remaining notes are on the crystal's structure and ground state.", "r²SCAN puts the magnetic metals Cr, Fe and Co too low in energy beside many of their compounds, so one that has been made can seem unstable, most of all where that element is among its competing phases.", "r²SCAN can give a metal moments that are too large, or that the real one lacks, and can choose the wrong order."], "values": {"is_altermagnet": false, "largest_spin_moment_within_a_sphere_μB": 2.65}, "structure": {"cell": {"a": 9.269, "c": 11.304}, "sites": [["Ta", "6c", 0, 0, 0.1275], ["Ta", "18h", 0.1651, 0.8349, 0.4574], ["Ta", "18h", 0.1662, 0.8338, 0.7075], ["Cr", "6c", 0, 0, 0.3772]], "relaxed_in": "r²SCAN", "starting_structure": "a calculated one from the Alexandria database"}, "ground_state": {"method": "r²SCAN", "program": "dft", "energy_above_hull_meV_per_atom": 66, "magnetic_order": "antiferromagnetic"}, "notes_on_the_results": {"notes": ["In the calculated order, spins are opposed in all of the Cr–Cr pairs at 2.78 Å. The real crystal's pattern can be another.", "It isn't an altermagnet, since a translation takes one spin's atoms to the other's, which makes the two spins' bands the same at every k-point. None of the orders that were searched is one."]}}